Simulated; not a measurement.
{"formula": "Gd2O3", "space_group": "C2/m", "property": "surface energy and band edges", "of": {"face": "(2 0 -1)", "termination": "O, with O at 0.12 Å and 2 Gd at 0.90 Å beneath it as cut"}, "method": {"name": "r²SCAN on a slab, with HSE06 for the band edges that are marked so", "program": "dft", "known_error": "Magnets with a gap are untested, and on ten faces of other crystals ionisation energies were on average 0.8 eV too low in r²SCAN and 0.4 eV off in HSE06, and up to 1.7 and 1.1 too low."}, "notes": ["The slab was started in the crystal's magnetic order, and no other was tried at the face.", "The moments are sizes, for each element's outermost atoms, however deep those lie. Each is within a sphere whose radius is about 0.4 of its atom's shortest bond, so a change in that bond at the face changes the value by that alone.", "The cut breaks 11.0 Gd–O (2.27 to 2.29 Å) bonds per nm², for the two new faces together.", "The slab's atoms weren't shaken in DFT, so any distortion that orders the orbitals at the face may have been missed. In our tests with a U on six faces whose ions have a choice of orbitals, shaking lowered two surface energies, by 12 and 23%.", "The slab is bare and stoichiometric. A learned potential (PET-OMat, with Tb for Gd) chose its cut and starting positions, from which r²SCAN relaxed it, with its middle held. A reconstruction may have been missed.", "The remaining notes are on the crystal's structure and ground state.", "A real form can lie above another if it is made at high pressure or temperature. DFT can also misrank two forms, as r²SCAN puts rutile above anatase, and hcp Co above bcc.", "The gap in r²SCAN is typically 20 to 30% too narrow, by our tests.", "r²SCAN can choose the wrong magnetic order, or give one to a crystal that really has none."], "caution": "The crystal's structure or ground state is in some doubt; see the notes after the results.", "values": {"surface_energy_J_per_m2": 0.88, "ionisation_energy_eV": 6.16, "electron_affinity_eV": 2.18, "ionisation_energy_hse06_eV": 6.97, "electron_affinity_hse06_eV": 1.69, "gap_at_face_eV": 3.98, "tensile_surface_stress_averaged_over_directions_N_per_m": 2.5, "outer_atoms_move_out_from_slab_middle_A": {"O": -0.09}, "moment_within_spheres_of_topmost_atoms_μB": {"Gd": 6.83}, "their_moment_within_spheres_in_the_crystal_μB": {"Gd": 6.84}}, "measured": ["Measured on Gd2O3 (Ia-3): electron affinity 2.5 eV."], "structure": {"cell": {"a": 14.129, "b": 3.563, "c": 8.756, "beta": 100.1}, "sites": [["Gd", "4i", 0.1349, 0, 0.4883], ["Gd", "4i", 0.1905, 0, 0.1376], ["Gd", "4i", 0.4669, 0, 0.187], ["O", "2a", 0, 0, 0], ["O", "4i", 0.0281, 0, 0.6565], ["O", "4i", 0.2952, 0, 0.3756], ["O", "4i", 0.3249, 0, 0.029], ["O", "4i", 0.3719, 0, 0.7166]], "relaxed_in": "r²SCAN", "starting_structure": "a calculated one from the Materials Project", "slab": {"atoms": 90, "thickness_A": 17.8, "surface_cell": {"a": 3.56, "b": 20.48, "gamma": 90.0}}}, "ground_state": {"method": "r²SCAN", "program": "dft", "energy_above_hull_meV_per_atom": 21, "magnetic_order": "antiferromagnetic"}, "notes_on_the_results": {"notes": ["The remaining notes are on the crystal's structure and ground state.", "The crystal lies 21 meV per atom above another structure of this formula, a measured one (COD 4004084) in space group Ia-3."]}, "run_times": {"this_property": ["The learned potential PET-OMat, first guess at the structure, which DFT may not use (30 atoms): 9 s on 4 vCPUs (AMD EPYC).", "The learned potential PET-OMat, screening and relaxations of candidate slabs, 4 runs: from 52 s (at most 96 atoms, 1 face) to 8.8 min (at most 185 atoms, 7 faces) on 16 vCPUs (AMD EPYC), summing to 18 min.", "r²SCAN relaxation in a fixed cell, 7 runs (spin-polarised, cell with vacuum): from 3.9 min (30 atoms, 10 k-points, 6 steps) to 72 min (120 atoms, 6 k-points, 7 steps) on 16 vCPUs (AMD EPYC), summing to 2.9 h.", "r²SCAN relaxation in a fixed cell (150 atoms, 4 k-points, spin-polarised, cell with vacuum, 7 steps): 82 min on 32 vCPUs (AMD EPYC).", "r²SCAN single point, 15 runs (spin-polarised): from 37 s (30 atoms, 30 k-points) to 23 min (120 atoms, 9 k-points, cell with vacuum) on 16 vCPUs (AMD EPYC), summing to 74 min.", "r²SCAN single point (150 atoms, 6 k-points, spin-polarised, cell with vacuum): 21 min on 32 vCPUs (AMD EPYC).", "r²SCAN single point (30 atoms, 8 k-points, spin-polarised, cell with vacuum): 2.7 min on 4 vCPUs (AMD EPYC).", "r²SCAN single point with band energies, 5 runs (spin-polarised): from 28 s (30 atoms, 18 k-points, bands at 1 k-point) to 37 min (120 atoms, 9 k-points, bands at 16 k-points, cell with vacuum) on 16 vCPUs (AMD EPYC), summing to 67 min.", "r²SCAN single point with band energies (150 atoms, 6 k-points, bands at 17 k-points, spin-polarised, cell with vacuum): 1.8 h on 32 vCPUs (AMD EPYC).", "HSE06 single point with band energies (30 atoms, 18 k-points, bands at 3 k-points, spin-polarised): 7.0 min on 16 vCPUs (AMD EPYC).", "HSE06 single point, 3 runs (spin-polarised, cell with vacuum): from 50 min (60 atoms, 4 k-points) to 2.9 h (90 atoms, 2 k-points) on 32 vCPUs, summing to 4.8 h.", "HSE06 single point (30 atoms, 8 k-points, spin-polarised, cell with vacuum): 25 min on 16 vCPUs (AMD EPYC).", "Together these used 362 vCPU-hours.", "These runs were for 4 cuts of its faces together."]}}